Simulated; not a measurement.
{"formula": "MgNi2Bi4", "space_group": "Cmcm", "property": "Bader charges", "method": {"name": "r²SCAN+rVV10, with Bader's analysis of the density", "program": "our DFT code", "known_error": "In our tests on over 100 crystals, our DFT code's and VASP's mean charges of an element differed by 0.01 e in the median, and by about 0.3 e at most, in perchlorates, where our DFT code's match a calculation with all the electrons."}, "notes": ["A Bader charge is not an oxidation state: in a salt it's usually smaller, and in an alloy it also counts how the atoms share the space.", "Our own script averages the atoms' charges, and gives any maximum of the density on a bond between two like atoms of a non-metal or metalloid to those atoms.", "Electrons between the atoms, as in an electride, count as an atom's unless the density has a maximum there.", "The values leave out spin–orbit coupling."], "structure": {"cell": {"a": 3.998, "b": 13.25, "c": 12.659}, "sites": [["Mg", "4c", 0, 0.203, 0.25], ["Ni", "4c", 0, 0.0103, 0.25], ["Ni", "4c", 0, 0.3954, 0.25], ["Bi", "8f", 0, 0.1584, 0.6192], ["Bi", "8f", 0, 0.4361, 0.6173]], "relaxed_in": "r²SCAN+rVV10", "starting_structure": "a calculated one from the Open Quantum Materials Database"}, "values": {"mean_charges_e": {"Mg": 1.53, "Ni": -0.55, "Bi": -0.11}, "mean_basin_volumes_Å3": {"Mg": 7.1, "Ni": 14.9, "Bi": 32.7}}, "ground_state": {"method": "r²SCAN+rVV10", "program": "our DFT code", "energy_above_hull_meV_per_atom": 0, "magnetic_order": "none"}, "run_times": {"this_property": ["Our DFT code, r²SCAN+rVV10 single point with Bader charges (14 atoms, 288 k-points): 26 s on 16 vCPUs (AMD EPYC)."]}}